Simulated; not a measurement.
{"formula": "HfGe2", "space_group": "Cmcm", "property": "Seebeck coefficient against doping and temperature", "of": {"carriers": "electrons"}, "method": {"name": "Boltzmann equation at a constant relaxation time, on r²SCAN's bands with spin–orbit coupling", "program": "The DFT code and BoltzTraP2 26.3.1", "known_error": "In our tests on six undoped semimetals at 300 K, it had the wrong sign in four, and missed the measured coefficients by 9 to 177 μV/K. In later tests with the DFT code on ScAs and WSi₂, whose bands overlap by over 1 eV, it had the right signs, and missed their small coefficients by up to 7 μV/K. Our only test on a doped crystal whose bands overlap by over 0.1 eV in r²SCAN was Cu₃SbSe₄, which is really a semiconductor, and there it missed measured coefficients by up to 340 μV/K."}, "notes": ["Each mass is that of one parabolic band with as many electrons and the same conductivity or Seebeck coefficient. Those are of the electrons alone, and count the undoped crystal's own among them.", "The values without an axis are for grains of all orientations side by side.", "While one sign of carrier conducts, the coefficient depends on how the relaxation time changes with energy, and not on its length. The second set of values has scattering in proportion to the density of states, which in doped crystals missed measurements by more, nearly always falling short, and sometimes had the wrong sign. Among undoped semimetals it had the measured sign in CoSi, NbP, NbAs, TaAs and ScAs, but on r²SCAN's bands not in Fe₂VAl.", "Doping only moves the Fermi level in the static crystal's bands, which is crude at 10²¹ per cm³. Phonon drag and polarons are left out, and whether the crystal can be so doped or so heated isn't calculated."], "caution": "Some of these results are doubtful; see the notes after them.", "structure": {"cell": {"a": 3.788, "b": 15.046, "c": 3.747}, "sites": [["Hf", "4c", 0, 0.1065, 0.25], ["Ge", "4c", 0, 0.4409, 0.25], ["Ge", "4c", 0, 0.7499, 0.25]], "relaxed_in": "r²SCAN", "starting_structure": "a measured one from the Crystallography Open Database"}, "values": {"seebeck_coefficient_microvolt_per_K": null}, "ground_state": {"method": "r²SCAN", "program": "dft", "energy_above_hull_meV_per_atom": 0, "magnetic_order": "none"}, "notes_on_the_results": {"notes": ["The interpolation misses further points by about 16 meV and puts a band edge 49 meV beyond every calculated level, which is more than our check allows. So the figures are only a guide, and aren't counted as this crystal's values.", "The undoped crystal's own electrons and holes change the coefficient by 10 μV/K or more up to 10²¹ per cm³ at 300 K, up to 10²¹ at 600 K and up to 10²¹ at 900 K, and the second set's often at heavier doping and lower temperature too. Those values hang on the overlap, and on giving electrons and holes the same relaxation time.", "The bands have an overlap of 0.83 eV, against an overlap of 0.78 eV without spin–orbit coupling. A narrow gap or an overlap can change much with the method, and these results with it.", "Within 0.3 eV of their bottom, the conduction bands have minima at a point near k = (0, 0.94, 0.47) (2 valleys), at the zone-boundary point k = (0.5, 0.5, 0) (2 valleys, 0.11 eV higher), at a point near k = (0.24, 0.01, 0) (2 valleys, 0.11 eV higher), at a point near k = (0.07, 0.01, 0.26) (4 valleys, 0.12 eV higher) and further off at other points. Here k is in the reciprocal axes of the conventional cell. Valleys with a barrier of under 15 meV between them count as one.", "BoltzTraP2 interpolated the bands from 813 k-points that symmetry leaves distinct, and misses further points in and around the overlap by about 16 meV.", "If the real crystal has a gap, even HSE06 may leave it too narrow or closed, since the structure was relaxed without one, which can move the bonds that set it.", "The undoped values hang on the overlap, and the coefficient above all on the assumption that electrons and holes have the same relaxation time. At 300 K the two sets disagree even in its sign, so the bands alone don't settle it.", "The highest power factor is sought among the dopings of 10¹⁷ to 10²¹ per cm³ that give the coefficient the carriers' own sign, and leave the Fermi level within 0.5 eV of the overlap. At 300 K it is still rising at one of those limits. At 300, 600 and 900 K its coefficient is under 100 μV/K in size, so the carriers' own conduction of heat would leave a poor thermoelectric."]}, "run_times": {"this_property": ["r²SCAN+SOC single point with band energies, 4 runs (6 atoms, 448 k-points): from 14 s (bands at 79 k-points) to 28 s (bands at 291 k-points) on 16 vCPUs (AMD EPYC), summing to 96 s.", "BoltzTraP2, band interpolation and Boltzmann transport (6 atoms, 7 bands, 813 irreducible k-points): 37 s on 4 vCPUs (Intel Xeon).", "BoltzTraP2, band interpolation and search for valleys (6 atoms, 7 bands, 813 irreducible k-points): 32 s on 4 vCPUs (Intel Xeon).", "Together these used 30 vCPU-minutes."]}}